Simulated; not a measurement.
{"material": "ErAu on Si(111)", "family": "metallic compounds on silicon and germanium", "design": {"semiconductor": "Si", "face": "(111)", "contact": "ErAu"}, "name": "ErAu on Si(111)", "semiconductor": "Si", "semiconductor_face": "(111)", "contact": "ErAu", "contact_structure": "relaxed from COD 1510124", "contact_space_group": "Pm-3m", "spin": "none, so any magnetic order is left out", "terminating_element": null, "segregated_element": null, "method": "Periodic cells of alternating semiconductor and contact, each with two interfaces and its own orientation of the contact, which takes the strain. The learned potential PET-MAD chose each cell's endings and arrangement. Our DFT code then relaxed all but the semiconductor's middle in r²SCAN (PAW, 480 eV). A barrier joins r²SCAN's Fermi level to the bulk's HSE06 band edges through the electrostatic potential in that middle, with spin–orbit coupling in the valence edge. It and the interface energy are means of the cell's two interfaces. The interface energy is against the bulk semiconductor and the strained contact, whose strain energy is the learned potential's, at the chemical potentials given, which are in the middle of any range that is left free, and against the pure element for any added atoms. That with no reservoir has each cell at the potentials that favour it least, of those that the two crystals allow. A relaxation has settled once its forces are under 0.12 eV/Å and the next step promises under 0.03 eV, or once they are under 0.35 eV/Å and two steps have gained under 0.03 eV.", "check_against_measurements": {"summary": "This method failed its comparison with measurements on such contacts. Against published barriers of 12 compound contacts on Si and Ge, half of them sputtered nitrides and most with one reading, it was 0.30 eV off (root mean square). The difference between two contacts was 0.36 eV off, which is worse than the 0.26 eV of predicting none, and had the right sign in only 7 of 18 pairs that differ by 0.2 eV or more. Three of the nitrides, including the worst miss, had an amorphous layer at the interface, which the calculation lacks, but it fails without them too. SiGe and interface energies are unchecked. So these values are this method's, and aren't known to be a real contact's.", "properties": {}}, "known_limit": "Where our DFT code holds a lanthanide's 4f shell in the core, it uses pslibrary's PAW files with an added f projector. That projector was set by agreement with VASP, so a repeat in VASP isn't wholly independent.", "notes": ["the 4f electrons of Er are held in the core, as for a trivalent atom", "every interface is clean and at 0 K; the search lets the outer 3 to 4 Å of each crystal mix, which for a reactive metal can take up most or all of the contact, as that may be only 11 Å thick", "the search is short and can miss the lowest arrangement, and the barriers have no image lowering or band bending", "the k-mesh is shifted to leave out the zone's centre, so states at a band's very edge aren't sampled; a negative barrier means that the Fermi level lies in the band, and its size is rough", "VASP supplied the band edges' small steps from the k-mesh to the true extrema, and the spin–orbit shift", "the learned potential was given Y in place of Er"], "caution": "Some of these results are doubtful; see the notes after them.", "electron_barrier_eV": 0.32, "hole_barrier_eV": 0.79, "hse06_band_gap_eV": 1.12, "interface_energy_J_per_m2": 0.2, "interface_energy_with_no_reservoir_J_per_m2": 0.45, "values_are": "means over the cells", "cells_without_a_result": 0, "barrier_standard_error_eV": 0.07, "barrier_standard_error_is": "from the 0.14 eV by which such a contact's cells usually scatter", "chemical_potentials_against_the_elements_eV": {"Si": 0.0, "Er": -0.97, "Au": -0.97}, "cells": [{"contact_face": "(110)", "contact_strains_percent": [2.6, -5.8], "area_angstrom2": 102.5, "formula": "Au35Er36Si129", "electron_barrier_eV": 0.43, "hole_barrier_eV": 0.69, "interface_energy_J_per_m2": 0.25, "k_mesh": [4, 2, 1], "largest_force_eV_per_angstrom": 0.061, "relaxation_settled": true, "thickest_mixed_layer_angstrom": 0.2, "contact_atoms": 71, "contact_atoms_over_3.6_angstrom_from_the_semiconductors": 45, "structure_from_the_learned_potential": {"lattice_angstrom": [[0.0, 6.662, 0.0], [-15.386, 0.0, 0.0], [1.604, 2.396, 40.721]], "species": ["Er", "Er", "Au", "Er", "Er", "Er", "Au", "Er", "Au", "Au", "Au", "Au", "Au", "Au", "Au", "Au", "Au", "Si", "Er", "Er", "Er", "Er", "Er", "Er", "Si", "Si", "Si", "Si", "Si", "Si", "Si", "Si", "Si", "Si", "Si", "Si", "Si", "Si", "Si", "Si", "Si", "Si", "Si", "Si", "Si", "Si", "Si", "Si", "Si", "Si", "Si", "Si", "Si", "Si", "Si", "Si", "Si", "Si", "Si", "Si", "Si", "Si", "Si", "Si", "Si", "Si", "Si", "Si", "Si", "Si", "Si", "Si", "Si", "Si", "Si", "Si", "Si", "Si", "Si", "Si", "Si", "Si", "Si", "Si", "Si", "Si", "Si", "Si", "Si", "Si", "Si", "Si", "Si", "Si", "Si", "Si", "Si", "Si", "Si", "Si", "Si", "Si", "Si", "Si", "Si", "Si", "Si", "Si", "Si", "Si", "Si", "Si", "Si", "Si", "Si", "Si", "Si", "Si", "Si", "Si", "Si", "Si", "Si", "Si", "Si", "Si", "Si", "Si", "Si", "Si", "Si", "Si", "Si", "Si", "Si", "Si", "Si", "Si", "Si", "Si", "Si", "Si", "Si", "Si", "Si", "Si", "Si", "Si", "Si", "Si", "Si", "Si", "Er", "Er", "Er", "Er", "Er", "Er", "Au", "Au", "Au", "Au", "Au", "Au", "Au", "Au", "Au", "Au", "Au", "Au", "Er", "Er", "Er", "Er", "Er", "Er", "Er", "Au", "Er", "Au", "Er", "Au", "Er", "Au", "Er", "Au", "Er", "Au", "Er", "Au", "Er", "Au", "Er", "Au", "Er", "Au", "Er", "Au", "Er", "Au"], "cartesian_positions_angstrom": [[-0.485, 3.831, -16.482], [-0.53, 0.451, -16.477], [-8.196, 2.121, -16.338], [-10.765, 0.488, -16.487], [-5.606, 0.468, -16.512], [-5.633, 3.799, -16.549], [-13.399, 2.121, -16.291], [-10.754, 3.802, -16.368], [-13.29, 5.473, -16.151], [-3.035, 2.146, -16.203], [-3.093, 5.432, -16.195], [-8.194, 5.472, -16.174], [-0.559, 5.471, -14.049], [-0.452, 2.136, -14.051], [-5.625, 5.389, -14.068], [-5.575, 2.202, -14.154], [-10.611, 5.656, -14.027], [-10.722, 1.98, -13.836], [-13.247, 3.742, -13.625], [-3.154, 0.428, -13.634], [-13.326, 0.454, -13.599], [-8.04, 0.464, -13.622], [-2.999, 3.763, -13.618], [-8.262, 3.753, -13.631], [-0.023, 2.18, -11.574], [-5.752, 5.522, -11.576], [-9.673, 5.515, -11.535], [-11.48, 2.155, -11.489], [-1.856, 5.507, -11.457], [-3.88, 2.166, -11.358], [-13.471, 5.461, -11.29], [-7.652, 2.173, -11.307], [-13.468, 3.224, -10.61], [-7.694, 6.583, -10.615], [-15.371, 6.655, -10.604], [-11.545, 6.612, -10.595], [-1.91, 3.287, -10.597], [-9.599, 3.316, -10.602], [-5.76, 3.345, -10.58], [-3.835, 6.594, -10.591], [-13.45, 3.317, -8.249], [-15.381, 0.017, -8.249], [-7.687, 6.656, -8.256], [-11.532, 0.019, -8.24], [-1.911, 3.341, -8.242], [-9.611, 3.352, -8.244], [-5.758, 3.353, -8.238], [-3.842, 6.662, -8.239], [-15.373, 4.454, -7.474], [-11.534, 4.455, -7.469], [-5.768, 1.124, -7.472], [-9.605, 1.124, -7.47], [-1.918, 1.119, -7.464], [-13.458, 1.108, -7.453], [-3.836, 4.445, -7.454], [-7.684, 4.445, -7.454], [-5.77, 1.11, -5.104], [-7.693, 4.442, -5.104], [-1.923, 1.11, -5.104], [-3.846, 4.442, -5.104], [-13.462, 1.11, -5.104], [0.0, 4.442, -5.104], [-9.616, 1.11, -5.104], [-11.539, 4.442, -5.104], [-3.846, 2.221, -4.318], [-5.77, 5.552, -4.318], [0.0, 2.221, -4.318], [-1.923, 5.552, -4.318], [-11.539, 2.221, -4.318], [-13.462, 5.552, -4.318], [-7.693, 2.221, -4.318], [-9.616, 5.552, -4.318], [-3.846, 2.221, -1.963], [-5.77, 5.552, -1.963], [0.0, 2.221, -1.963], [-1.923, 5.552, -1.963], [-11.539, 2.221, -1.963], [-13.462, 5.552, -1.963], [-7.693, 2.221, -1.963], [-9.616, 5.552, -1.963], [-1.923, 3.331, -1.178], [-3.846, 0.0, -1.178], [-13.462, 3.331, -1.178], [0.0, 6.662, -1.178], [-9.616, 3.331, -1.178], [-11.539, 6.662, -1.178], [-5.77, 3.331, -1.178], [-7.693, 6.662, -1.178], [-1.923, 3.331, 1.178], [-3.846, 6.662, 1.178], [-13.462, 3.331, 1.178], [0.0, 6.662, 1.178], [-9.616, 3.331, 1.178], [-11.539, 6.662, 1.178], [-5.77, 3.331, 1.178], [-7.693, 6.662, 1.178], [0.0, 4.442, 1.963], [-1.923, 1.11, 1.963], [-11.539, 4.442, 1.963], [-13.462, 1.11, 1.963], [-7.693, 4.442, 1.963], [-9.616, 1.11, 1.963], [-3.846, 4.442, 1.963], [-5.77, 1.11, 1.963], [0.0, 4.442, 4.318], [-1.923, 1.11, 4.318], [-11.539, 4.442, 4.318], [-13.462, 1.11, 4.318], [-7.693, 4.442, 4.318], [-9.616, 1.11, 4.318], [-3.846, 4.442, 4.318], [-5.77, 1.11, 4.318], [-13.462, 5.552, 5.104], [0.0, 2.221, 5.104], [-9.616, 5.552, 5.104], [-11.539, 2.221, 5.104], [-5.77, 5.552, 5.104], [-7.693, 2.221, 5.104], [-1.923, 5.552, 5.104], [-3.846, 2.221, 5.104], [-9.621, 5.552, 7.453], [-3.853, 2.224, 7.448], [-13.47, 5.549, 7.455], [-15.391, 2.211, 7.461], [-7.702, 2.206, 7.466], [-5.77, 5.536, 7.467], [-1.936, 5.536, 7.468], [-11.542, 2.208, 7.473], [-13.468, 3.332, 8.236], [-0.013, 6.65, 8.234], [-11.546, 6.641, 8.242], [-3.854, 0.016, 8.238], [-1.928, 3.31, 8.241], [-5.78, 3.309, 8.24], [-7.692, 6.643, 8.24], [-9.62, 3.34, 8.244], [-13.488, 3.397, 10.59], [-11.548, 6.655, 10.59], [-0.018, 0.039, 10.587], [-1.95, 3.332, 10.594], [-3.864, 0.109, 10.592], [-5.779, 3.34, 10.595], [-7.702, 0.021, 10.597], [-9.618, 3.422, 10.602], [-3.858, 4.523, 11.252], [-9.649, 1.174, 11.292], [-13.441, 1.159, 11.354], [-0.082, 4.484, 11.454], [-7.633, 4.48, 11.522], [-5.835, 1.144, 11.543], [-1.907, 1.14, 11.557], [-11.568, 4.467, 11.571], [-4.033, 2.853, 13.543], [-9.148, 6.206, 13.597], [-3.984, 6.207, 13.613], [-9.252, 2.883, 13.624], [-14.338, 6.234, 13.635], [-14.164, 2.898, 13.635], [-6.69, 4.503, 14.025], [-6.536, 1.187, 14.029], [-1.484, 1.221, 14.045], [-11.714, 4.583, 14.07], [-1.358, 4.487, 14.075], [-11.752, 1.148, 14.172], [-4.022, 1.221, 16.172], [-4.038, 4.484, 16.15], [-14.256, 4.538, 16.207], [-9.17, 4.548, 16.197], [-9.128, 1.172, 16.18], [-14.306, 1.202, 16.209], [-6.611, 2.849, 16.466], [-6.567, 6.169, 16.464], [-1.453, 2.86, 16.492], [-1.478, 6.173, 16.485], [-11.702, 2.854, 16.53], [-11.722, 6.194, 16.55], [-9.141, 6.191, 18.957], [-11.718, 1.193, 19.274], [-4.026, 6.196, 18.944], [-6.599, 1.192, 19.211], [-14.29, 6.186, 18.97], [-1.456, 1.193, 19.228], [-9.148, 2.863, 18.973], [-11.724, 4.529, 19.249], [-4.028, 2.854, 18.933], [-6.571, 4.528, 19.248], [-14.282, 2.867, 18.966], [-1.479, 4.527, 19.244], [-6.612, 6.203, 21.766], [-9.168, 1.194, 21.525], [-1.452, 6.187, 21.766], [-4.013, 1.196, 21.478], [-11.684, 6.186, 21.794], [-14.261, 1.19, 21.476], [-6.586, 2.84, 21.757], [-9.129, 4.532, 21.494], [-1.455, 2.855, 21.759], [-4.059, 4.52, 21.46], [-11.717, 2.857, 21.781], [-14.26, 4.531, 21.527]]}, "structure_relaxed_in_r2scan": {"lattice_angstrom": [[0.0, 6.662, 0.0], [-15.386, 0.0, 0.0], [1.644, 2.412, 40.412]], "species": ["Er", "Er", "Au", "Er", "Er", "Er", "Au", "Er", "Au", "Au", "Au", "Au", "Au", "Au", "Au", "Au", "Au", "Si", "Er", "Er", "Er", "Er", "Er", "Er", "Si", "Si", "Si", "Si", "Si", "Si", "Si", "Si", "Si", "Si", "Si", "Si", "Si", "Si", "Si", "Si", "Si", "Si", "Si", "Si", "Si", "Si", "Si", "Si", "Si", "Si", "Si", "Si", "Si", "Si", "Si", "Si", "Si", "Si", "Si", "Si", "Si", "Si", "Si", "Si", "Si", "Si", "Si", "Si", "Si", "Si", "Si", "Si", "Si", "Si", "Si", "Si", "Si", "Si", "Si", "Si", "Si", "Si", "Si", "Si", "Si", "Si", "Si", "Si", "Si", "Si", "Si", "Si", "Si", "Si", "Si", "Si", "Si", "Si", "Si", "Si", "Si", "Si", "Si", "Si", "Si", "Si", "Si", "Si", "Si", "Si", "Si", "Si", "Si", "Si", "Si", "Si", "Si", "Si", "Si", "Si", "Si", "Si", "Si", "Si", "Si", "Si", "Si", "Si", "Si", "Si", "Si", "Si", "Si", "Si", "Si", "Si", "Si", "Si", "Si", "Si", "Si", "Si", "Si", "Si", "Si", "Si", "Si", "Si", "Si", "Si", "Si", "Si", "Er", "Er", "Er", "Er", "Er", "Er", "Au", "Au", "Au", "Au", "Au", "Au", "Au", "Au", "Au", "Au", "Au", "Au", "Er", "Er", "Er", "Er", "Er", "Er", "Er", "Au", "Er", "Au", "Er", "Au", "Er", "Au", "Er", "Au", "Er", "Au", "Er", "Au", "Er", "Au", "Er", "Au", "Er", "Au", "Er", "Au", "Er", "Au"], "cartesian_positions_angstrom": [[-0.534, 3.824, -16.422], [-0.619, 0.454, -16.437], [-8.261, 2.112, -16.318], [-10.798, 0.493, -16.459], [-5.652, 0.434, -16.453], [-5.696, 3.785, -16.548], [-13.496, 2.102, -16.211], [-10.801, 3.817, -16.31], [-13.322, 5.461, -16.14], [-3.041, 2.152, -16.128], [-3.215, 5.399, -16.13], [-8.191, 5.467, -16.128], [-0.719, 5.506, -14.066], [-0.36, 2.135, -14.047], [-5.663, 5.306, -14.046], [-5.622, 2.211, -14.207], [-10.586, 5.689, -14.021], [-10.781, 1.908, -13.848], [-13.238, 3.761, -13.652], [-3.285, 0.408, -13.63], [-13.363, 0.408, -13.686], [-8.003, 0.428, -13.627], [-2.984, 3.718, -13.621], [-8.407, 3.698, -13.702], [-0.021, 2.191, -11.561], [-5.737, 5.526, -11.557], [-9.652, 5.527, -11.519], [-11.46, 2.167, -11.506], [-1.845, 5.516, -11.476], [-3.848, 2.173, -11.354], [-13.454, 5.492, -11.335], [-7.654, 2.196, -11.353], [-13.464, 3.24, -10.629], [-7.682, 6.598, -10.615], [-15.365, 6.656, -10.605], [-11.525, 6.62, -10.592], [-1.894, 3.293, -10.587], [-9.591, 3.323, -10.588], [-5.748, 3.336, -10.59], [-3.818, 6.591, -10.594], [-13.442, 3.32, -8.255], [-15.378, 0.019, -8.25], [-7.684, 6.663, -8.252], [-11.526, 0.022, -8.238], [-1.904, 3.345, -8.237], [-9.61, 3.352, -8.235], [-5.756, 3.354, -8.243], [-3.83, 6.661, -8.238], [-15.366, 4.452, -7.473], [-11.533, 4.454, -7.465], [-5.759, 1.12, -7.476], [-9.603, 1.122, -7.464], [-1.912, 1.118, -7.46], [-13.455, 1.11, -7.455], [-3.833, 4.444, -7.452], [-7.681, 4.448, -7.456], [-5.77, 1.11, -5.104], [-7.693, 4.442, -5.104], [-1.923, 1.11, -5.104], [-3.846, 4.442, -5.104], [-13.462, 1.11, -5.104], [0.0, 4.442, -5.104], [-9.616, 1.11, -5.104], [-11.539, 4.442, -5.104], [-3.846, 2.221, -4.318], [-5.77, 5.552, -4.318], [0.0, 2.221, -4.318], [-1.923, 5.552, -4.318], [-11.539, 2.221, -4.318], [-13.462, 5.552, -4.318], [-7.693, 2.221, -4.318], [-9.616, 5.552, -4.318], [-3.846, 2.221, -1.963], [-5.77, 5.552, -1.963], [0.0, 2.221, -1.963], [-1.923, 5.552, -1.963], [-11.539, 2.221, -1.963], [-13.462, 5.552, -1.963], [-7.693, 2.221, -1.963], [-9.616, 5.552, -1.963], [-1.923, 3.331, -1.178], [-3.846, 0.0, -1.178], [-13.462, 3.331, -1.178], [0.0, 6.662, -1.178], [-9.616, 3.331, -1.178], [-11.539, 6.662, -1.178], [-5.77, 3.331, -1.178], [-7.693, 6.662, -1.178], [-1.923, 3.331, 1.178], [-3.846, 6.662, 1.178], [-13.462, 3.331, 1.178], [0.0, 6.662, 1.178], [-9.616, 3.331, 1.178], [-11.539, 6.662, 1.178], [-5.77, 3.331, 1.178], [-7.693, 6.662, 1.178], [0.0, 4.442, 1.963], [-1.923, 1.11, 1.963], [-11.539, 4.442, 1.963], [-13.462, 1.11, 1.963], [-7.693, 4.442, 1.963], [-9.616, 1.11, 1.963], [-3.846, 4.442, 1.963], [-5.77, 1.11, 1.963], [0.0, 4.442, 4.318], [-1.923, 1.11, 4.318], [-11.539, 4.442, 4.318], [-13.462, 1.11, 4.318], [-7.693, 4.442, 4.318], [-9.616, 1.11, 4.318], [-3.846, 4.442, 4.318], [-5.77, 1.11, 4.318], [-13.462, 5.552, 5.104], [0.0, 2.221, 5.104], [-9.616, 5.552, 5.104], [-11.539, 2.221, 5.104], [-5.77, 5.552, 5.104], [-7.693, 2.221, 5.104], [-1.923, 5.552, 5.104], [-3.846, 2.221, 5.104], [-9.623, 5.55, 7.458], [-3.852, 2.221, 7.456], [-13.468, 5.547, 7.461], [-15.391, 2.21, 7.466], [-7.701, 2.208, 7.468], [-5.771, 5.538, 7.471], [-1.933, 5.539, 7.476], [-11.545, 2.212, 7.483], [-13.474, 3.329, 8.255], [-0.008, 6.647, 8.249], [-11.547, 6.641, 8.256], [-3.854, 0.009, 8.252], [-1.926, 3.308, 8.253], [-5.781, 3.308, 8.247], [-7.695, 6.641, 8.248], [-9.618, 3.336, 8.256], [-13.487, 3.395, 10.62], [-11.545, 6.66, 10.61], [-0.013, 0.037, 10.609], [-1.943, 3.336, 10.611], [-3.859, 0.096, 10.623], [-5.784, 3.34, 10.604], [-7.694, 0.02, 10.605], [-9.62, 3.415, 10.626], [-3.862, 4.501, 11.311], [-9.634, 1.16, 11.34], [-13.442, 1.15, 11.401], [-0.079, 4.477, 11.497], [-7.638, 4.47, 11.537], [-5.831, 1.136, 11.554], [-1.899, 1.138, 11.565], [-11.566, 4.467, 11.582], [-4.026, 2.872, 13.612], [-9.086, 6.242, 13.654], [-3.954, 6.185, 13.652], [-9.301, 2.889, 13.656], [-14.385, 6.265, 13.677], [-14.081, 2.921, 13.669], [-6.782, 4.474, 14.071], [-6.405, 1.174, 14.064], [-1.55, 1.232, 14.069], [-11.674, 4.646, 14.086], [-1.277, 4.47, 14.133], [-11.761, 1.136, 14.235], [-4.008, 1.237, 16.179], [-4.034, 4.468, 16.08], [-14.201, 4.553, 16.201], [-9.208, 4.568, 16.188], [-9.084, 1.17, 16.13], [-14.349, 1.209, 16.179], [-6.623, 2.847, 16.462], [-6.545, 6.164, 16.455], [-1.436, 2.863, 16.499], [-1.488, 6.189, 16.469], [-11.691, 2.888, 16.495], [-11.712, 6.216, 16.568], [-9.134, 6.184, 18.864], [-11.687, 1.205, 19.145], [-4.01, 6.193, 18.863], [-6.657, 1.19, 19.075], [-14.293, 6.196, 18.896], [-1.395, 1.199, 19.134], [-9.156, 2.869, 18.885], [-11.749, 4.538, 19.168], [-4.016, 2.85, 18.829], [-6.501, 4.523, 19.107], [-14.269, 2.871, 18.897], [-1.502, 4.524, 19.122], [-6.625, 6.21, 21.568], [-9.211, 1.203, 21.406], [-1.452, 6.194, 21.592], [-3.994, 1.199, 21.269], [-11.672, 6.188, 21.617], [-14.201, 1.199, 21.359], [-6.58, 2.838, 21.556], [-9.082, 4.535, 21.317], [-1.471, 2.857, 21.583], [-4.071, 4.511, 21.343], [-11.713, 2.875, 21.622], [-14.306, 4.534, 21.383]]}}, {"contact_face": "(110)", "contact_strains_percent": [-3.8, -5.8], "area_angstrom2": 64.1, "formula": "Au22Er24Si82", "electron_barrier_eV": 0.27, "hole_barrier_eV": 0.84, "interface_energy_J_per_m2": -0.12, "k_mesh": [4, 4, 1], "largest_force_eV_per_angstrom": 0.074, "relaxation_settled": true, "thickest_mixed_layer_angstrom": 1.0, "contact_atoms": 46, "contact_atoms_over_3.6_angstrom_from_the_semiconductors": 26, "structure_from_the_learned_potential": {"lattice_angstrom": [[0.0, 6.662, 0.0], [-9.616, -3.331, 0.0], [-0.957, 2.356, 41.645]], "species": ["Er", "Er", "Er", "Er", "Au", "Au", "Au", "Au", "Si", "Au", "Au", "Si", "Er", "Er", "Er", "Er", "Si", "Si", "Si", "Si", "Si", "Si", "Si", "Si", "Si", "Si", "Si", "Si", "Si", "Si", "Si", "Si", "Si", "Si", "Si", "Si", "Si", "Si", "Si", "Si", "Si", "Si", "Si", "Si", "Si", "Si", "Si", "Si", "Si", "Si", "Si", "Si", "Si", "Si", "Si", "Si", "Si", "Si", "Si", "Si", "Si", "Si", "Si", "Si", "Si", "Si", "Si", "Si", "Si", "Si", "Si", "Si", "Si", "Si", "Si", "Si", "Si", "Si", "Si", "Si", "Si", "Si", "Si", "Si", "Si", "Si", "Si", "Si", "Si", "Si", "Si", "Si", "Si", "Si", "Si", "Si", "Er", "Er", "Er", "Er", "Au", "Au", "Au", "Au", "Au", "Au", "Au", "Au", "Er", "Er", "Er", "Er", "Au", "Au", "Au", "Au", "Er", "Er", "Er", "Er", "Au", "Au", "Au", "Au", "Er", "Er", "Er", "Er"], "cartesian_positions_angstrom": [[-0.542, 0.513, -16.921], [-5.21, 3.841, -16.92], [-0.391, 3.793, -16.7], [-5.362, 0.46, -16.704], [-7.685, 2.282, -16.176], [-2.843, 5.458, -16.13], [-2.91, 2.127, -16.131], [-7.684, -1.318, -16.093], [-0.363, 5.697, -14.413], [-0.504, 1.762, -14.23], [-5.242, -1.569, -14.233], [-5.384, 2.364, -14.412], [-7.682, 0.505, -13.674], [-3.246, 0.41, -13.578], [-2.503, 3.74, -13.575], [-7.678, 3.842, -13.288], [-0.08, 2.174, -11.636], [-5.665, -1.161, -11.637], [-3.82, 2.207, -11.37], [-1.925, 5.544, -11.377], [-7.686, 2.086, -11.198], [-7.679, -0.169, -10.659], [-1.9, 3.306, -10.55], [-9.622, 3.314, -10.607], [-5.748, 3.311, -10.613], [-3.844, -0.027, -10.553], [-7.684, -0.042, -8.282], [-1.892, 3.347, -8.214], [-9.61, -3.299, -8.255], [-5.763, 3.361, -8.26], [-3.865, 0.015, -8.214], [-9.58, 1.128, -7.48], [-5.791, 1.13, -7.478], [-3.837, 4.449, -7.459], [-1.921, 1.119, -7.457], [-7.685, -2.226, -7.448], [-7.693, -2.221, -5.104], [-3.846, 4.442, -5.104], [-5.77, 1.11, -5.104], [0.0, 4.442, -5.104], [-1.923, 1.11, -5.104], [-5.77, -1.11, -4.318], [-1.923, 5.552, -4.318], [-3.846, 2.221, -4.318], [-7.693, 2.221, -4.318], [0.0, 2.221, -4.318], [-5.77, -1.11, -1.963], [-1.923, 5.552, -1.963], [-3.846, 2.221, -1.963], [-7.693, 2.221, -1.963], [0.0, 2.221, -1.963], [-3.846, 0.0, -1.178], [0.0, 6.662, -1.178], [-1.923, 3.331, -1.178], [-5.77, 3.331, -1.178], [-7.693, 0.0, -1.178], [-3.846, 0.0, 1.178], [0.0, 6.662, 1.178], [-1.923, 3.331, 1.178], [-5.77, 3.331, 1.178], [-7.693, 0.0, 1.178], [-1.923, 1.11, 1.963], [-7.693, -2.221, 1.963], [0.0, 4.442, 1.963], [-3.846, 4.442, 1.963], [-5.77, 1.11, 1.963], [-1.923, 1.11, 4.318], [-7.693, -2.221, 4.318], [0.0, 4.442, 4.318], [-3.846, 4.442, 4.318], [-5.77, 1.11, 4.318], [0.0, 2.221, 5.104], [-5.77, -1.11, 5.104], [-7.693, 2.221, 5.104], [-1.923, 5.552, 5.104], [-3.846, 2.221, 5.104], [-5.777, -1.11, 7.444], [-1.93, 5.55, 7.447], [-0.013, 2.208, 7.468], [-7.688, 2.207, 7.466], [-3.855, 2.21, 7.488], [-7.702, -0.023, 8.229], [-9.618, 3.308, 8.227], [-3.854, -0.03, 8.241], [-1.929, 3.348, 8.25], [-5.777, 3.352, 8.253], [-7.69, 0.009, 10.577], [-0.03, 0.014, 10.575], [-3.86, -0.013, 10.588], [-1.906, 3.433, 10.608], [-5.81, 3.435, 10.61], [-1.969, 1.184, 11.259], [-5.756, 1.182, 11.252], [-9.51, 1.153, 11.548], [-7.824, -2.18, 11.557], [-3.855, 4.467, 11.619], [-1.42, -0.456, 13.507], [-6.252, -0.456, 13.509], [-6.152, 2.861, 13.584], [-1.503, 2.86, 13.59], [-8.684, 1.199, 14.192], [-8.599, -2.151, 14.183], [-3.834, 4.592, 14.181], [-3.83, 1.135, 14.383], [-1.442, 4.566, 16.098], [-6.229, -2.104, 16.099], [-6.258, 1.166, 16.114], [-1.41, 1.157, 16.119], [-8.671, -0.475, 16.715], [-8.611, 2.858, 16.733], [-3.837, -0.48, 16.798], [-3.831, 2.872, 16.756], [-8.644, -0.469, 19.806], [-3.837, 2.864, 19.814], [-8.637, 2.861, 19.839], [-3.828, 6.189, 19.84], [-1.42, 4.535, 19.181], [-6.244, 4.519, 19.188], [-1.422, 1.182, 19.202], [-6.243, 1.2, 19.196], [-1.437, 2.875, 21.704], [-6.247, 2.853, 21.806], [-1.422, 6.178, 21.81], [-6.234, -0.461, 21.709], [-3.85, 4.524, 22.388], [-8.644, 4.534, 22.394], [-3.818, 1.196, 22.388], [-8.642, 1.184, 22.403]]}, "structure_relaxed_in_r2scan": {"lattice_angstrom": [[0.0, 6.662, 0.0], [-9.616, -3.331, 0.0], [-0.961, 2.365, 41.384]], "species": ["Er", "Er", "Er", "Er", "Au", "Au", "Au", "Au", "Si", "Au", "Au", "Si", "Er", "Er", "Er", "Er", "Si", "Si", "Si", "Si", "Si", "Si", "Si", "Si", "Si", "Si", "Si", "Si", "Si", "Si", "Si", "Si", "Si", "Si", "Si", "Si", "Si", "Si", "Si", "Si", "Si", "Si", "Si", "Si", "Si", "Si", "Si", "Si", "Si", "Si", "Si", "Si", "Si", "Si", "Si", "Si", "Si", "Si", "Si", "Si", "Si", "Si", "Si", "Si", "Si", "Si", "Si", "Si", "Si", "Si", "Si", "Si", "Si", "Si", "Si", "Si", "Si", "Si", "Si", "Si", "Si", "Si", "Si", "Si", "Si", "Si", "Si", "Si", "Si", "Si", "Si", "Si", "Si", "Si", "Si", "Si", "Er", "Er", "Er", "Er", "Au", "Au", "Au", "Au", "Au", "Au", "Au", "Au", "Er", "Er", "Er", "Er", "Au", "Au", "Au", "Au", "Er", "Er", "Er", "Er", "Au", "Au", "Au", "Au", "Er", "Er", "Er", "Er"], "cartesian_positions_angstrom": [[-0.534, 0.489, -16.838], [-5.215, 3.821, -16.832], [-0.408, 3.787, -16.627], [-5.346, 0.457, -16.633], [-7.687, 2.259, -16.128], [-2.843, 5.441, -16.113], [-2.907, 2.114, -16.116], [-7.68, -1.319, -16.07], [-0.397, 5.667, -14.314], [-0.476, 1.802, -14.242], [-5.273, -1.528, -14.238], [-5.348, 2.329, -14.315], [-7.69, 0.504, -13.686], [-3.192, 0.405, -13.594], [-2.556, 3.732, -13.593], [-7.678, 3.843, -13.326], [-0.064, 2.192, -11.641], [-5.694, -1.139, -11.642], [-3.839, 2.211, -11.417], [-1.917, 5.54, -11.421], [-7.687, 2.088, -11.243], [-7.686, -0.168, -10.642], [-1.907, 3.298, -10.57], [-9.621, 3.323, -10.627], [-5.751, 3.324, -10.627], [-3.849, -0.032, -10.572], [-7.689, -0.027, -8.266], [-1.899, 3.345, -8.224], [-9.614, -3.306, -8.266], [-5.764, 3.359, -8.266], [-3.862, 0.016, -8.225], [-9.594, 1.126, -7.474], [-5.783, 1.127, -7.476], [-3.839, 4.448, -7.462], [-1.921, 1.115, -7.462], [-7.69, -2.226, -7.453], [-7.693, -2.221, -5.104], [-3.846, 4.442, -5.104], [-5.77, 1.11, -5.104], [0.0, 4.442, -5.104], [-1.923, 1.11, -5.104], [-5.77, -1.11, -4.318], [-1.923, 5.552, -4.318], [-3.846, 2.221, -4.318], [-7.693, 2.221, -4.318], [0.0, 2.221, -4.318], [-5.77, -1.11, -1.963], [-1.923, 5.552, -1.963], [-3.846, 2.221, -1.963], [-7.693, 2.221, -1.963], [0.0, 2.221, -1.963], [-3.846, 0.0, -1.178], [0.0, 6.662, -1.178], [-1.923, 3.331, -1.178], [-5.77, 3.331, -1.178], [-7.693, 0.0, -1.178], [-3.846, 0.0, 1.178], [0.0, 6.662, 1.178], [-1.923, 3.331, 1.178], [-5.77, 3.331, 1.178], [-7.693, 0.0, 1.178], [-1.923, 1.11, 1.963], [-7.693, -2.221, 1.963], [0.0, 4.442, 1.963], [-3.846, 4.442, 1.963], [-5.77, 1.11, 1.963], [-1.923, 1.11, 4.318], [-7.693, -2.221, 4.318], [0.0, 4.442, 4.318], [-3.846, 4.442, 4.318], [-5.77, 1.11, 4.318], [0.0, 2.221, 5.104], [-5.77, -1.11, 5.104], [-7.693, 2.221, 5.104], [-1.923, 5.552, 5.104], [-3.846, 2.221, 5.104], [-5.779, -1.111, 7.452], [-1.925, 5.55, 7.451], [-0.011, 2.209, 7.471], [-7.691, 2.208, 7.473], [-3.852, 2.213, 7.492], [-7.704, -0.025, 8.253], [-9.615, 3.307, 8.25], [-3.852, -0.031, 8.246], [-1.924, 3.343, 8.262], [-5.778, 3.345, 8.265], [-7.691, 0.022, 10.61], [-0.013, 0.025, 10.605], [-3.855, -0.009, 10.595], [-1.908, 3.433, 10.632], [-5.796, 3.442, 10.637], [-1.96, 1.169, 11.314], [-5.746, 1.178, 11.308], [-9.525, 1.15, 11.578], [-7.795, -2.185, 11.589], [-3.849, 4.479, 11.642], [-1.369, -0.423, 13.601], [-6.265, -0.435, 13.577], [-6.133, 2.858, 13.653], [-1.558, 2.87, 13.633], [-8.714, 1.162, 14.226], [-8.566, -2.116, 14.218], [-3.833, 4.633, 14.183], [-3.828, 1.129, 14.449], [-1.449, 4.553, 16.121], [-6.222, -2.097, 16.121], [-6.27, 1.175, 16.142], [-1.395, 1.183, 16.143], [-8.665, -0.467, 16.721], [-8.619, 2.86, 16.716], [-3.826, -0.48, 16.804], [-3.844, 2.896, 16.747], [-8.642, -0.459, 19.744], [-3.849, 2.844, 19.746], [-8.641, 2.844, 19.771], [-3.821, 6.199, 19.778], [-1.44, 4.532, 19.141], [-6.247, 4.521, 19.147], [-1.404, 1.179, 19.151], [-6.246, 1.205, 19.146], [-1.44, 2.852, 21.603], [-6.248, 2.849, 21.712], [-1.422, 6.187, 21.706], [-6.235, -0.458, 21.603], [-3.845, 4.52, 22.241], [-8.636, 4.53, 22.257], [-3.826, 1.192, 22.257], [-8.656, 1.184, 22.268]]}}, {"contact_face": "(100)", "contact_strains_percent": [-4.8, -5.8], "area_angstrom2": 89.7, "formula": "Au24Er30Si112", "electron_barrier_eV": 0.23, "hole_barrier_eV": 0.89, "interface_energy_J_per_m2": -0.0, "k_mesh": [4, 2, 1], "largest_force_eV_per_angstrom": 0.044, "relaxation_settled": true, "thickest_mixed_layer_angstrom": 0.0, "contact_atoms": 54, "contact_atoms_over_3.6_angstrom_from_the_semiconductors": 40, "structure_from_the_learned_potential": {"lattice_angstrom": [[0.0, 6.662, 0.0], [-13.463, -3.331, 0.0], [4.608, 3.44, 38.912]], "species": ["Au", "Au", "Au", "Au", "Au", "Au", "Au", "Au", "Er", "Er", "Er", "Er", "Er", "Er", "Er", "Si", "Si", "Si", "Si", "Si", "Si", "Si", "Si", "Si", "Si", "Si", "Si", "Si", "Si", "Si", "Si", "Si", "Si", "Si", "Si", "Si", "Si", "Si", "Si", "Si", "Si", "Si", "Si", "Si", "Si", "Si", "Si", "Si", "Si", "Si", "Si", "Si", "Si", "Si", "Si", "Si", "Si", "Si", "Si", "Si", "Si", "Si", "Si", "Si", "Si", "Si", "Si", "Si", "Si", "Si", "Si", "Si", "Si", "Si", "Si", "Si", "Si", "Si", "Si", "Si", "Si", "Si", "Si", "Si", "Si", "Si", "Si", "Si", "Si", "Si", "Si", "Si", "Si", "Si", "Si", "Si", "Si", "Si", "Si", "Si", "Si", "Si", "Si", "Si", "Si", "Si", "Si", "Si", "Si", "Si", "Si", "Si", "Si", "Si", "Si", "Si", "Si", "Si", "Si", "Si", "Si", "Si", "Si", "Si", "Si", "Si", "Si", "Er", "Er", "Er", "Er", "Er", "Er", "Er", "Au", "Au", "Au", "Au", "Au", "Au", "Au", "Au", "Er", "Er", "Er", "Er", "Er", "Er", "Er", "Er", "Au", "Au", "Au", "Au", "Au", "Au", "Au", "Au", "Er", "Er", "Er", "Er", "Er", "Er", "Er", "Er"], "cartesian_positions_angstrom": [[-1.872, 5.199, -15.695], [-9.059, 1.415, -15.722], [-8.978, -1.532, -15.778], [-5.777, 5.182, -15.672], [-12.155, 1.817, -15.781], [-5.764, 1.373, -15.621], [-12.059, -1.929, -15.716], [-1.892, 1.35, -15.64], [-3.837, -0.01, -13.646], [-0.091, 6.655, -13.602], [-9.742, 3.328, -13.633], [-7.59, -0.006, -13.587], [-5.834, 3.312, -13.499], [-11.38, -0.001, -13.65], [-1.853, 3.31, -13.513], [-3.834, 2.219, -11.514], [-13.414, -1.108, -11.509], [-9.582, -1.118, -11.51], [-7.719, 2.223, -11.498], [-5.743, -1.109, -11.469], [-11.551, 2.212, -11.512], [-1.925, 5.553, -11.473], [-9.631, 3.331, -10.594], [-7.675, 0.0, -10.583], [-3.833, 0.011, -10.581], [-13.455, 3.333, -10.586], [-5.768, 3.322, -10.57], [-11.503, -0.0, -10.597], [-1.9, 3.322, -10.575], [-9.618, 3.332, -8.245], [-7.687, 0.0, -8.238], [-3.839, 0.001, -8.236], [-11.526, 0.0, -8.248], [-5.765, 3.33, -8.231], [-1.911, 3.331, -8.234], [-13.455, 3.331, -8.241], [-3.839, 4.441, -7.464], [-7.694, 4.441, -7.466], [-13.449, 1.11, -7.466], [-9.61, 1.113, -7.464], [-5.763, 1.108, -7.462], [-11.535, -2.217, -7.464], [-1.916, 1.109, -7.462], [-7.693, 4.442, -5.104], [-3.846, 4.442, -5.104], [-5.77, 1.11, -5.104], [0.0, 4.442, -5.104], [-1.923, 1.11, -5.104], [-9.616, 1.11, -5.104], [-11.539, -2.221, -5.104], [-5.77, -1.11, -4.318], [-1.923, 5.552, -4.318], [-3.846, 2.221, -4.318], [-11.539, 2.221, -4.318], [0.0, 2.221, -4.318], [-7.693, 2.221, -4.318], [-9.616, -1.11, -4.318], [-5.77, -1.11, -1.963], [-1.923, 5.552, -1.963], [-3.846, 2.221, -1.963], [-11.539, 2.221, -1.963], [0.0, 2.221, -1.963], [-7.693, 2.221, -1.963], [-9.616, -1.11, -1.963], [-3.846, 0.0, -1.178], [0.0, 6.662, -1.178], [-1.923, 3.331, -1.178], [-9.616, 3.331, -1.178], [-11.539, 0.0, -1.178], [-5.77, 3.331, -1.178], [-7.693, 0.0, -1.178], [-3.846, 0.0, 1.178], [0.0, 6.662, 1.178], [-1.923, 3.331, 1.178], [-9.616, 3.331, 1.178], [-11.539, 0.0, 1.178], [-5.77, 3.331, 1.178], [-7.693, 0.0, 1.178], [-1.923, 1.11, 1.963], [-11.539, -2.221, 1.963], [0.0, 4.442, 1.963], [-7.693, 4.442, 1.963], [-9.616, 1.11, 1.963], [-3.846, 4.442, 1.963], [-5.77, 1.11, 1.963], [-1.923, 1.11, 4.318], [-11.539, -2.221, 4.318], [0.0, 4.442, 4.318], [-7.693, 4.442, 4.318], [-9.616, 1.11, 4.318], [-3.846, 4.442, 4.318], [-5.77, 1.11, 4.318], [0.0, 2.221, 5.104], [-9.616, -1.11, 5.104], [-11.539, 2.221, 5.104], [-5.77, -1.11, 5.104], [-7.693, 2.221, 5.104], [-1.923, 5.552, 5.104], [-3.846, 2.221, 5.104], [-7.701, 2.223, 7.461], [-11.546, 2.217, 7.464], [-3.853, 2.222, 7.458], [-5.778, -1.114, 7.462], [-1.925, 5.55, 7.464], [-9.628, -1.112, 7.465], [-13.468, -1.115, 7.463], [-9.625, 3.328, 8.238], [-7.702, 0.002, 8.231], [-5.776, 3.326, 8.234], [-3.852, 0.0, 8.228], [-1.929, 3.326, 8.234], [-13.464, 3.327, 8.243], [-11.552, -0.002, 8.245], [-7.72, 0.009, 10.573], [-3.85, 0.008, 10.568], [-9.625, 3.326, 10.584], [-1.944, 3.327, 10.58], [-5.786, 3.318, 10.578], [-13.449, 3.328, 10.591], [-11.579, -0.001, 10.595], [-7.696, 4.44, 11.464], [-3.877, 4.436, 11.461], [-11.53, -2.215, 11.5], [-0.039, 4.443, 11.501], [-1.899, 1.106, 11.49], [-5.785, 1.108, 11.503], [-9.668, 1.103, 11.503], [-7.766, 0.022, 13.516], [-3.786, 0.02, 13.499], [-11.715, -0.002, 13.654], [-13.338, 3.333, 13.63], [-2.041, 3.336, 13.592], [-9.533, 3.34, 13.601], [-5.796, 3.341, 13.643], [-3.887, 1.953, 15.616], [-7.735, 1.978, 15.643], [-11.018, 1.923, 15.714], [-0.545, 1.918, 15.71], [-3.878, 4.807, 15.662], [-7.758, -1.872, 15.694], [-0.626, 4.853, 15.768], [-10.932, -1.823, 15.776], [-12.641, 3.386, 17.658], [-2.381, 0.066, 17.325], [-5.814, 0.053, 16.85], [-9.262, 0.083, 17.217], [-12.427, 0.05, 17.789], [-2.287, 3.37, 17.711], [-5.779, 3.379, 17.43], [-9.28, 3.389, 17.943], [-11.138, 1.905, 19.805], [-0.791, 5.197, 19.674], [-4.219, 5.208, 19.191], [-7.354, -1.422, 19.108], [-11.134, -1.81, 19.815], [-0.794, 1.561, 19.699], [-4.224, 1.562, 19.214], [-7.352, 1.532, 19.119], [-12.672, 3.381, 22.074], [-2.628, 0.035, 21.551], [-5.832, 0.048, 21.247], [-9.204, 0.046, 20.968], [-12.711, 0.053, 21.493], [-2.731, 3.393, 21.163], [-6.045, 3.384, 21.137], [-9.217, 3.35, 21.692]]}, "structure_relaxed_in_r2scan": {"lattice_angstrom": [[0.0, 6.662, 0.0], [-13.463, -3.331, 0.0], [4.599, 3.441, 38.615]], "species": ["Au", "Au", "Au", "Au", "Au", "Au", "Au", "Au", "Er", "Er", "Er", "Er", "Er", "Er", "Er", "Si", "Si", "Si", "Si", "Si", "Si", "Si", "Si", "Si", "Si", "Si", "Si", "Si", "Si", "Si", "Si", "Si", "Si", "Si", "Si", "Si", "Si", "Si", "Si", "Si", "Si", "Si", "Si", "Si", "Si", "Si", "Si", "Si", "Si", "Si", "Si", "Si", "Si", "Si", "Si", "Si", "Si", "Si", "Si", "Si", "Si", "Si", "Si", "Si", "Si", "Si", "Si", "Si", "Si", "Si", "Si", "Si", "Si", "Si", "Si", "Si", "Si", "Si", "Si", "Si", "Si", "Si", "Si", "Si", "Si", "Si", "Si", "Si", "Si", "Si", "Si", "Si", "Si", "Si", "Si", "Si", "Si", "Si", "Si", "Si", "Si", "Si", "Si", "Si", "Si", "Si", "Si", "Si", "Si", "Si", "Si", "Si", "Si", "Si", "Si", "Si", "Si", "Si", "Si", "Si", "Si", "Si", "Si", "Si", "Si", "Si", "Si", "Er", "Er", "Er", "Er", "Er", "Er", "Er", "Au", "Au", "Au", "Au", "Au", "Au", "Au", "Au", "Er", "Er", "Er", "Er", "Er", "Er", "Er", "Er", "Au", "Au", "Au", "Au", "Au", "Au", "Au", "Au", "Er", "Er", "Er", "Er", "Er", "Er", "Er", "Er"], "cartesian_positions_angstrom": [[-1.87, 5.214, -15.629], [-9.13, 1.352, -15.623], [-8.989, -1.538, -15.743], [-5.744, 5.192, -15.607], [-12.147, 1.815, -15.733], [-5.735, 1.359, -15.526], [-12.018, -1.965, -15.65], [-1.918, 1.351, -15.548], [-3.835, -0.009, -13.61], [-0.089, 6.666, -13.578], [-9.756, 3.32, -13.643], [-7.584, -0.02, -13.572], [-5.809, 3.306, -13.497], [-11.378, -0.023, -13.656], [-1.895, 3.317, -13.507], [-3.843, 2.225, -11.501], [-13.435, -1.098, -11.527], [-9.592, -1.113, -11.524], [-7.718, 2.227, -11.522], [-5.748, -1.097, -11.472], [-11.56, 2.22, -11.524], [-1.934, 5.57, -11.471], [-9.632, 3.329, -10.608], [-7.687, 0.005, -10.583], [-3.842, 0.015, -10.566], [-13.459, 3.342, -10.584], [-5.779, 3.328, -10.569], [-11.519, -0.0, -10.609], [-1.907, 3.332, -10.571], [-9.619, 3.334, -8.256], [-7.693, 0.005, -8.24], [-3.843, 0.004, -8.226], [-11.533, 0.003, -8.257], [-5.77, 3.332, -8.23], [-1.917, 3.334, -8.231], [-13.456, 3.337, -8.24], [-3.844, 4.44, -7.46], [-7.697, 4.441, -7.466], [-13.453, 1.112, -7.466], [-9.617, 1.114, -7.466], [-5.77, 1.108, -7.458], [-11.534, -2.217, -7.465], [-1.917, 1.109, -7.458], [-7.693, 4.442, -5.104], [-3.846, 4.442, -5.104], [-5.77, 1.11, -5.104], [0.0, 4.442, -5.104], [-1.923, 1.11, -5.104], [-9.616, 1.11, -5.104], [-11.539, -2.221, -5.104], [-5.77, -1.11, -4.318], [-1.923, 5.552, -4.318], [-3.846, 2.221, -4.318], [-11.539, 2.221, -4.318], [0.0, 2.221, -4.318], [-7.693, 2.221, -4.318], [-9.616, -1.11, -4.318], [-5.77, -1.11, -1.963], [-1.923, 5.552, -1.963], [-3.846, 2.221, -1.963], [-11.539, 2.221, -1.963], [0.0, 2.221, -1.963], [-7.693, 2.221, -1.963], [-9.616, -1.11, -1.963], [-3.846, 0.0, -1.178], [0.0, 6.662, -1.178], [-1.923, 3.331, -1.178], [-9.616, 3.331, -1.178], [-11.539, 0.0, -1.178], [-5.77, 3.331, -1.178], [-7.693, 0.0, -1.178], [-3.846, 0.0, 1.178], [0.0, 6.662, 1.178], [-1.923, 3.331, 1.178], [-9.616, 3.331, 1.178], [-11.539, 0.0, 1.178], [-5.77, 3.331, 1.178], [-7.693, 0.0, 1.178], [-1.923, 1.11, 1.963], [-11.539, -2.221, 1.963], [0.0, 4.442, 1.963], [-7.693, 4.442, 1.963], [-9.616, 1.11, 1.963], [-3.846, 4.442, 1.963], [-5.77, 1.11, 1.963], [-1.923, 1.11, 4.318], [-11.539, -2.221, 4.318], [0.0, 4.442, 4.318], [-7.693, 4.442, 4.318], [-9.616, 1.11, 4.318], [-3.846, 4.442, 4.318], [-5.77, 1.11, 4.318], [0.0, 2.221, 5.104], [-9.616, -1.11, 5.104], [-11.539, 2.221, 5.104], [-5.77, -1.11, 5.104], [-7.693, 2.221, 5.104], [-1.923, 5.552, 5.104], [-3.846, 2.221, 5.104], [-7.7, 2.22, 7.463], [-11.546, 2.216, 7.47], [-3.848, 2.221, 7.462], [-5.774, -1.11, 7.465], [-1.92, 5.551, 7.47], [-9.627, -1.113, 7.47], [-13.464, -1.114, 7.47], [-9.624, 3.324, 8.249], [-7.7, -0.005, 8.24], [-5.774, 3.326, 8.236], [-3.847, -0.002, 8.239], [-1.926, 3.325, 8.249], [-13.462, 3.327, 8.264], [-11.547, -0.005, 8.265], [-7.711, -0.003, 10.585], [-3.84, 0.001, 10.583], [-9.622, 3.318, 10.598], [-1.931, 3.325, 10.598], [-5.776, 3.315, 10.579], [-13.45, 3.332, 10.621], [-11.561, -0.002, 10.622], [-7.684, 4.421, 11.488], [-3.869, 4.426, 11.489], [-11.521, -2.222, 11.54], [-0.026, 4.442, 11.54], [-1.901, 1.103, 11.539], [-5.776, 1.105, 11.517], [-9.645, 1.097, 11.543], [-7.722, 0.012, 13.531], [-3.811, 0.022, 13.519], [-11.704, 0.021, 13.679], [-13.325, 3.341, 13.667], [-2.032, 3.348, 13.599], [-9.532, 3.324, 13.602], [-5.783, 3.337, 13.635], [-3.886, 1.969, 15.556], [-7.699, 1.976, 15.577], [-11.06, 1.96, 15.683], [-0.482, 1.977, 15.654], [-3.878, 4.801, 15.639], [-7.746, -1.886, 15.66], [-0.624, 4.867, 15.777], [-10.931, -1.814, 15.767], [-12.654, 3.405, 17.634], [-2.384, 0.078, 17.277], [-5.795, 0.04, 16.862], [-9.233, 0.082, 17.156], [-12.41, 0.075, 17.738], [-2.284, 3.372, 17.614], [-5.782, 3.375, 17.332], [-9.288, 3.367, 17.83], [-11.148, 1.932, 19.703], [-0.811, 5.197, 19.566], [-4.202, 5.192, 19.056], [-7.378, -1.421, 18.968], [-11.105, -1.805, 19.697], [-0.815, 1.577, 19.603], [-4.206, 1.572, 19.094], [-7.336, 1.508, 18.963], [-12.687, 3.398, 21.8], [-2.635, 0.029, 21.378], [-5.825, 0.032, 21.022], [-9.195, 0.071, 20.829], [-12.701, 0.062, 21.325], [-2.734, 3.397, 21.035], [-6.07, 3.363, 20.923], [-9.244, 3.357, 21.499]]}}, {"contact_face": "(111)", "contact_strains_percent": [1.8, 1.8], "area_angstrom2": 89.7, "formula": "Au23Er25Si113", "electron_barrier_eV": 0.37, "hole_barrier_eV": 0.75, "interface_energy_J_per_m2": 0.67, "rough_electron_barriers_at_the_semiconductors_upper_and_lower_faces_from_the_field_in_its_middle_eV": [0.45, 0.28], "k_mesh": [4, 4, 1], "largest_force_eV_per_angstrom": 0.105, "relaxation_settled": true, "thickest_mixed_layer_angstrom": 0.4, "contact_atoms": 48, "contact_atoms_over_3.6_angstrom_from_the_semiconductors": 29, "structure_from_the_learned_potential": {"lattice_angstrom": [[-1.923, 9.993, 0.0], [-7.693, -6.662, 0.0], [-0.969, -0.227, 38.082]], "species": ["Au", "Au", "Au", "Au", "Er", "Er", "Er", "Au", "Au", "Au", "Er", "Er", "Au", "Er", "Er", "Si", "Si", "Si", "Si", "Si", "Si", "Si", "Si", "Si", "Si", "Si", "Si", "Si", "Si", "Si", "Si", "Si", "Si", "Si", "Si", "Si", "Si", "Si", "Si", "Si", "Si", "Si", "Si", "Si", "Si", "Si", "Si", "Si", "Si", "Si", "Si", "Si", "Si", "Si", "Si", "Si", "Si", "Si", "Si", "Si", "Si", "Si", "Si", "Si", "Si", "Si", "Si", "Si", "Si", "Si", "Si", "Si", "Si", "Si", "Si", "Si", "Si", "Si", "Si", "Si", "Si", "Si", "Si", "Si", "Si", "Si", "Si", "Si", "Si", "Si", "Si", "Si", "Si", "Si", "Si", "Si", "Si", "Si", "Si", "Si", "Si", "Si", "Si", "Si", "Si", "Si", "Si", "Si", "Si", "Si", "Si", "Si", "Si", "Si", "Si", "Si", "Si", "Si", "Si", "Si", "Si", "Si", "Si", "Si", "Si", "Si", "Si", "Er", "Au", "Er", "Er", "Au", "Si", "Au", "Er", "Er", "Er", "Au", "Au", "Au", "Au", "Er", "Er", "Er", "Er", "Au", "Au", "Au", "Au", "Er", "Er", "Er", "Er", "Au", "Au", "Au", "Au", "Er", "Er", "Er", "Er"], "cartesian_positions_angstrom": [[-2.162, 4.54, -16.26], [-4.571, -3.803, -16.271], [-0.958, -0.77, -16.408], [-5.777, 1.075, -15.868], [-4.806, 4.085, -14.906], [-8.865, 0.447, -14.896], [-3.638, -1.247, -14.895], [-3.223, 1.68, -14.078], [-6.518, -1.374, -14.018], [-7.539, 3.0, -14.078], [-0.691, 0.261, -13.602], [-5.643, -4.077, -13.562], [-3.861, 6.621, -13.555], [-1.334, 3.801, -13.559], [-5.754, 1.114, -12.863], [-2.007, -1.248, -11.536], [-5.59, 5.54, -11.515], [-1.983, 5.701, -11.514], [-3.661, 2.273, -11.496], [-5.801, -1.283, -11.482], [-7.811, 2.345, -11.498], [-7.683, -4.449, -11.392], [-3.838, -0.032, -10.666], [-5.725, 3.344, -10.665], [-7.708, 0.026, -10.66], [-0.131, -0.024, -10.571], [-1.856, 3.461, -10.562], [-5.671, -3.444, -10.56], [-3.834, 6.668, -10.471], [-3.866, 0.003, -8.291], [-5.752, 3.309, -8.29], [-7.672, 0.02, -8.286], [-0.031, -0.008, -8.225], [-1.906, 3.364, -8.218], [-5.738, -3.36, -8.218], [-3.841, 6.663, -8.156], [-7.662, -2.201, -7.473], [-7.681, 4.406, -7.474], [-1.949, 1.118, -7.473], [-5.764, 1.111, -7.471], [-1.901, 7.764, -7.45], [-3.855, 4.431, -7.451], [-3.841, -2.202, -7.451], [-7.693, -2.221, -5.104], [-1.923, 7.773, -5.104], [-5.77, 1.11, -5.104], [-7.693, 4.442, -5.104], [-1.923, 1.11, -5.104], [-3.846, 4.442, -5.104], [-3.846, -2.221, -5.104], [-5.77, -1.11, -4.318], [-7.693, 2.221, -4.318], [-3.846, 2.221, -4.318], [-5.77, 5.552, -4.318], [-7.693, -4.442, -4.318], [-1.923, 5.552, -4.318], [-1.923, -1.11, -4.318], [-5.77, -1.11, -1.963], [-7.693, 2.221, -1.963], [-3.846, 2.221, -1.963], [-5.77, 5.552, -1.963], [-7.693, -4.442, -1.963], [-1.923, 5.552, -1.963], [-1.923, -1.11, -1.963], [-3.846, 0.0, -1.178], [-5.77, 3.331, -1.178], [-1.923, 3.331, -1.178], [-3.846, 6.662, -1.178], [-5.77, -3.331, -1.178], [-7.693, 0.0, -1.178], [-1.923, 9.993, -1.178], [-3.846, 0.0, 1.178], [-5.77, 3.331, 1.178], [-1.923, 3.331, 1.178], [-3.846, 6.662, 1.178], [-5.77, -3.331, 1.178], [-7.693, 0.0, 1.178], [-1.923, 9.993, 1.178], [-1.923, 1.11, 1.963], [-3.846, 4.442, 1.963], [-7.693, -2.221, 1.963], [-1.923, 7.773, 1.963], [-3.846, -2.221, 1.963], [-5.77, 1.11, 1.963], [-7.693, 4.442, 1.963], [-1.923, 1.11, 4.318], [-3.846, 4.442, 4.318], [-7.693, -2.221, 4.318], [-1.923, 7.773, 4.318], [-3.846, -2.221, 4.318], [-5.77, 1.11, 4.318], [-7.693, 4.442, 4.318], [-7.693, -4.442, 5.104], [-1.923, 5.552, 5.104], [-5.77, -1.11, 5.104], [-7.693, 2.221, 5.104], [-1.923, -1.11, 5.104], [-3.846, 2.221, 5.104], [-5.77, 5.552, 5.104], [-7.718, 2.228, 7.443], [-3.853, 2.198, 7.451], [-5.754, 5.552, 7.452], [-7.714, -4.461, 7.47], [-1.932, 5.573, 7.476], [-5.742, -1.11, 7.476], [-1.933, -1.112, 7.47], [-5.782, 3.318, 8.164], [-5.776, -3.356, 8.213], [-7.668, 0.013, 8.224], [-1.952, 3.342, 8.224], [-1.941, 9.978, 8.278], [-3.858, 6.676, 8.29], [-3.828, 0.003, 8.314], [-5.814, 3.296, 10.484], [-5.77, -3.394, 10.552], [-7.651, 0.055, 10.57], [-2.014, 3.362, 10.571], [-9.613, 3.306, 10.648], [-3.88, 6.676, 10.671], [-3.846, 0.002, 10.71], [-7.714, -2.199, 11.321], [-4.033, 4.451, 11.444], [-7.661, 4.338, 11.476], [-1.909, 7.742, 11.489], [-5.722, 1.194, 11.528], [-3.906, -2.245, 11.528], [-1.885, 1.147, 11.504], [-6.313, -3.65, 13.436], [-5.579, 3.79, 13.579], [-2.047, 4.093, 13.464], [-7.122, -0.271, 13.599], [-4.394, -1.406, 13.84], [-1.223, 1.318, 13.795], [-2.152, 7.219, 13.89], [-8.447, 3.037, 14.487], [-4.067, 1.393, 14.604], [-4.756, 6.35, 14.665], [-1.83, -0.714, 15.468], [-6.744, 1.016, 16.184], [-5.554, -4.295, 16.082], [-3.131, 4.208, 16.107], [-4.996, -1.376, 16.754], [-0.887, 2.177, 16.537], [-5.784, 3.578, 16.938], [-1.834, 6.856, 16.804], [-3.807, 1.377, 17.703], [-7.673, -1.851, 18.221], [-4.846, 6.367, 17.728], [-8.742, 3.122, 17.631], [-5.817, -4.156, 18.929], [-1.944, -0.812, 18.605], [-6.726, 0.89, 19.174], [-2.863, 4.142, 18.947], [-4.885, -1.339, 20.104], [-0.998, 1.868, 19.545], [-5.761, 3.621, 20.118], [-1.863, 6.984, 20.105], [-8.767, 3.211, 21.122], [-4.795, 6.452, 20.768], [-7.789, -2.084, 21.23], [-3.672, 1.392, 21.126]]}, "structure_relaxed_in_r2scan": {"lattice_angstrom": [[-1.923, 9.993, 0.0], [-7.693, -6.662, 0.0], [-1.004, -0.263, 37.771]], "species": ["Au", "Au", "Au", "Au", "Er", "Er", "Er", "Au", "Au", "Au", "Er", "Er", "Au", "Er", "Er", "Si", "Si", "Si", "Si", "Si", "Si", "Si", "Si", "Si", "Si", "Si", "Si", "Si", "Si", "Si", "Si", "Si", "Si", "Si", "Si", "Si", "Si", "Si", "Si", "Si", "Si", "Si", "Si", "Si", "Si", "Si", "Si", "Si", "Si", "Si", "Si", "Si", "Si", "Si", "Si", "Si", "Si", "Si", "Si", "Si", "Si", "Si", "Si", "Si", "Si", "Si", "Si", "Si", "Si", "Si", "Si", "Si", "Si", "Si", "Si", "Si", "Si", "Si", "Si", "Si", "Si", "Si", "Si", "Si", "Si", "Si", "Si", "Si", "Si", "Si", "Si", "Si", "Si", "Si", "Si", "Si", "Si", "Si", "Si", "Si", "Si", "Si", "Si", "Si", "Si", "Si", "Si", "Si", "Si", "Si", "Si", "Si", "Si", "Si", "Si", "Si", "Si", "Si", "Si", "Si", "Si", "Si", "Si", "Si", "Si", "Si", "Si", "Er", "Au", "Er", "Er", "Au", "Si", "Au", "Er", "Er", "Er", "Au", "Au", "Au", "Au", "Er", "Er", "Er", "Er", "Au", "Au", "Au", "Au", "Er", "Er", "Er", "Er", "Au", "Au", "Au", "Au", "Er", "Er", "Er", "Er"], "cartesian_positions_angstrom": [[-2.21, 4.566, -16.122], [-4.549, -3.72, -16.144], [-0.902, -0.76, -16.293], [-5.757, 1.105, -15.752], [-4.861, 4.042, -14.842], [-8.742, 0.451, -14.888], [-3.666, -1.146, -14.881], [-3.233, 1.695, -14.006], [-6.513, -1.379, -13.969], [-7.536, 3.001, -14.018], [-0.683, 0.264, -13.595], [-5.681, -4.08, -13.554], [-3.79, 6.668, -13.843], [-1.336, 3.79, -13.526], [-5.751, 1.104, -12.808], [-2.036, -1.228, -11.579], [-5.618, 5.497, -11.567], [-1.97, 5.709, -11.552], [-3.665, 2.264, -11.461], [-5.814, -1.289, -11.452], [-7.814, 2.342, -11.478], [-7.696, -4.453, -11.399], [-3.844, -0.039, -10.646], [-5.733, 3.334, -10.645], [-7.716, 0.021, -10.647], [-0.148, -0.031, -10.579], [-1.861, 3.465, -10.559], [-5.676, -3.463, -10.568], [-3.854, 6.66, -10.551], [-3.866, -0.006, -8.28], [-5.756, 3.31, -8.279], [-7.684, 0.019, -8.279], [-0.035, -0.01, -8.229], [-1.908, 3.362, -8.217], [-5.746, -3.365, -8.222], [-3.848, 6.661, -8.213], [-7.666, -2.203, -7.47], [-7.687, 4.406, -7.471], [-1.949, 1.115, -7.47], [-5.767, 1.107, -7.463], [-1.919, 7.761, -7.456], [-3.855, 4.44, -7.456], [-3.84, -2.216, -7.455], [-7.693, -2.221, -5.104], [-1.923, 7.773, -5.104], [-5.77, 1.11, -5.104], [-7.693, 4.442, -5.104], [-1.923, 1.11, -5.104], [-3.846, 4.442, -5.104], [-3.846, -2.221, -5.104], [-5.77, -1.11, -4.318], [-7.693, 2.221, -4.318], [-3.846, 2.221, -4.318], [-5.77, 5.552, -4.318], [-7.693, -4.442, -4.318], [-1.923, 5.552, -4.318], [-1.923, -1.11, -4.318], [-5.77, -1.11, -1.963], [-7.693, 2.221, -1.963], [-3.846, 2.221, -1.963], [-5.77, 5.552, -1.963], [-7.693, -4.442, -1.963], [-1.923, 5.552, -1.963], [-1.923, -1.11, -1.963], [-3.846, 0.0, -1.178], [-5.77, 3.331, -1.178], [-1.923, 3.331, -1.178], [-3.846, 6.662, -1.178], [-5.77, -3.331, -1.178], [-7.693, 0.0, -1.178], [-1.923, 9.993, -1.178], [-3.846, 0.0, 1.178], [-5.77, 3.331, 1.178], [-1.923, 3.331, 1.178], [-3.846, 6.662, 1.178], [-5.77, -3.331, 1.178], [-7.693, 0.0, 1.178], [-1.923, 9.993, 1.178], [-1.923, 1.11, 1.963], [-3.846, 4.442, 1.963], [-7.693, -2.221, 1.963], [-1.923, 7.773, 1.963], [-3.846, -2.221, 1.963], [-5.77, 1.11, 1.963], [-7.693, 4.442, 1.963], [-1.923, 1.11, 4.318], [-3.846, 4.442, 4.318], [-7.693, -2.221, 4.318], [-1.923, 7.773, 4.318], [-3.846, -2.221, 4.318], [-5.77, 1.11, 4.318], [-7.693, 4.442, 4.318], [-7.693, -4.442, 5.104], [-1.923, 5.552, 5.104], [-5.77, -1.11, 5.104], [-7.693, 2.221, 5.104], [-1.923, -1.11, 5.104], [-3.846, 2.221, 5.104], [-5.77, 5.552, 5.104], [-7.7, 2.224, 7.448], [-3.852, 2.204, 7.463], [-5.755, 5.548, 7.462], [-7.711, -4.458, 7.47], [-1.927, 5.573, 7.477], [-5.731, -1.11, 7.477], [-1.924, -1.117, 7.471], [-5.776, 3.322, 8.212], [-5.776, -3.354, 8.221], [-7.658, 0.004, 8.225], [-1.944, 3.346, 8.234], [-1.926, 9.977, 8.267], [-3.851, 6.669, 8.299], [-3.813, 0.002, 8.316], [-5.808, 3.3, 10.551], [-5.751, -3.384, 10.565], [-7.637, 0.068, 10.571], [-1.999, 3.349, 10.586], [-9.598, 3.302, 10.63], [-3.855, 6.668, 10.682], [-3.825, -0.008, 10.711], [-7.707, -2.183, 11.334], [-4.006, 4.448, 11.482], [-7.678, 4.341, 11.512], [-1.879, 7.746, 11.495], [-5.685, 1.174, 11.55], [-3.881, -2.254, 11.539], [-1.86, 1.138, 11.496], [-6.31, -3.632, 13.415], [-5.482, 3.777, 13.78], [-2.033, 4.13, 13.461], [-7.096, -0.235, 13.574], [-4.411, -1.372, 13.826], [-1.244, 1.349, 13.793], [-2.115, 7.216, 13.889], [-8.447, 3.079, 14.515], [-4.047, 1.354, 14.733], [-4.746, 6.452, 14.69], [-1.75, -0.694, 15.425], [-6.818, 1.045, 16.118], [-5.513, -4.316, 15.985], [-3.165, 4.251, 16.037], [-5.087, -1.384, 16.69], [-0.855, 2.224, 16.49], [-5.796, 3.572, 16.88], [-1.864, 6.874, 16.763], [-3.965, 1.308, 17.779], [-7.707, -1.848, 18.083], [-4.896, 6.377, 17.684], [-8.78, 3.101, 17.604], [-5.849, -4.166, 18.801], [-1.986, -0.807, 18.476], [-6.744, 0.879, 19.055], [-2.871, 4.121, 18.817], [-4.878, -1.318, 19.865], [-1.006, 1.845, 19.413], [-5.742, 3.599, 19.951], [-1.869, 7.009, 19.906], [-8.791, 3.22, 20.902], [-4.814, 6.449, 20.684], [-7.828, -2.129, 20.993], [-3.654, 1.375, 20.941]]}}], "notes_on_the_results": {"notes": ["a negative interface energy may mean that the two crystals gain by reacting, or may come from where a free chemical potential was put in its range. The barrier is that of the arrangements found, and another search could give a different one", "the search could add or remove atoms at the chemical potentials given, as if from a reservoir, and the interface energy includes what that gained; had the two crystals been their only source, with pure elements left over, the same cells would give 0.45 J/m², or less if those elements reacted in turn"]}, "run_times": ["structure search with the learned potential PET-MAD, 6 runs (90 to 200 atoms): 386 to 1,214 s each on 16 vCPUs (AMD EPYC, Intel Xeon).", "r²SCAN relaxation in our DFT code, 4 runs (128 to 200 atoms): 66 to 589 s each on 16 vCPUs (AMD EPYC, Intel Xeon).", "r²SCAN single point in our DFT code (200 atoms): 788 s on 16 vCPUs (AMD EPYC).", "r²SCAN single point in our DFT code, 3 runs (128 to 166 atoms): 106 to 273 s each on 16 vCPUs (AMD EPYC, Intel Xeon)."]}